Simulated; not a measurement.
{"formula": "Tl3Mn2SnF9", "space_group": "P-3m1", "property": "relaxed structure and formation energy", "method": {"name": "r²SCAN+U (U = 1.7 eV on Mn)", "program": "our DFT code", "known_error": "On oxides and halides with a U in our tests, it missed measured formation enthalpies by 0.03 eV per atom and volumes by 1% on average. Its competing phases and elements may have used any of our builds. Put on one zero, their energies agreed within 0.13 meV per atom in nine of ten, but about one magnetic run in fifty ended in another state."}, "notes": ["A learned potential took the relaxation's first steps, and DFT finished it. No distortion of lower symmetry was looked for, except any that an order of spins or orbitals brings, so the crystal may be unstable against one.", "The values with spin–orbit coupling rest on a further run, with no atom moved and the spins started along c. All the others leave it out. In our tests on six compounds, our DFT code and VASP differed by 0.01 eV per atom on average in the coupling's effect on the formation energy.", "The hull is built from a list of measured and predicted phases of these elements, in the same method. Most of those were relaxed by a learned potential and then loosely by DFT, which in a few left the potential's cell as it was.", "The energies of the metals with a U, and of O₂, F₂ and Cl₂, each have a shift that is fitted to measured formation enthalpies.", "In our tests on fluorides of Cr and Co, the method favoured the metal's higher valence by about 0.2 eV per metal atom, which bears on the energy above the hull.", "A label such as Tl1 counts that element's sites, in the structure's order.", "The formation energy is relative to hcp Tl, Mn's fitted energy, grey Sn and F₂'s fitted energy.", "Our list of phases has no other structure of this formula, so none was compared.", "In our tests on five chlorides and bromides, the gap in r²SCAN with a U was up to 1.5 eV too narrow. We have tested no fluoride, whose gap may be several eV too narrow.", "With spin–orbit coupling a gap in r²SCAN+U is usually too narrow, so it needn't be nearer the real one than the gap without.", "r²SCAN+U can choose the wrong magnetic order, or give one to a crystal that really has none."], "values": {"formation_energy_eV_per_atom": -2.412, "energy_above_hull_meV_per_atom": 59, "band_gap_eV": 2.44, "gap_is_direct": false, "least_direct_gap_eV": 2.51, "density_g_per_cm3": 6.66, "volume_Å3_per_atom": 16.84, "magnetic_order": "antiferromagnetic", "kind_of_order_is_decided_in_this_method": true, "net_moment_μB_per_formula_unit": 0.0, "formation_energy_with_spin_orbit_eV_per_atom": -2.369, "band_gap_with_spin_orbit_eV": 2.17, "dimensions_of_bonding": 3, "is_polar": false, "nearest_neighbours_Å": {"Mn–F": 2.09, "Sn–F": 2.35, "Tl–F": 2.96}, "neighbours": {"Tl1": "12 F (6 at 3.01 and 6 at 3.06 Å) [TlF₁₂ cuboctahedron]", "Tl2": "12 F (3 at 2.96, 6 at 3.06 and 3 at 3.47 Å)", "Mn": "6 F (3 at 2.09 and 3 at 2.14 Å) [MnF₆ octahedron]", "Sn": "6 F at 2.35 Å [SnF₆ octahedron, angles 84 to 96°]", "F1": "2 Mn at 2.14 Å (180° apart) and 4 Tl (2 at 2.96 and 2 at 3.06 Å)", "F2": "1 Mn at 2.09 Å, 1 Sn at 2.35 Å (Mn–F–Sn 175°) and 4 Tl (1 at 3.01, 2 at 3.06 and 1 at 3.47 Å)"}, "shortest_distances_of_other_pairs_Å": {"Tl–Mn": 3.58, "Tl–Sn": 3.85}, "lowest_mixture_of_other_formulas": [{"formula": "TlMnF3", "space_group": "Pm-3m", "share_of_atoms": 0.667, "formation_energy_eV_per_atom": -2.581, "structure_is_from": "the Materials Project"}, {"formula": "TlSnF3", "space_group": "Cc", "share_of_atoms": 0.333, "formation_energy_eV_per_atom": -2.252, "structure_is_from": "the Materials Project"}], "energy_above_that_mixture_meV_per_atom": 59}, "structure": {"cell": {"a": 6.123, "c": 7.779}, "sites": [["Tl", "1a", 0, 0, 0], ["Tl", "2d", "1/3", "2/3", 0.3047], ["Mn", "2d", "1/3", "2/3", 0.8445], ["Sn", "1b", 0, 0, 0.5], ["F", "3e", 0.5, 0, 0], ["F", "6i", 0.1715, 0.8285, 0.6918]], "relaxed_in": "r²SCAN+U (U = 1.7 eV on Mn)", "before_relaxation": {"source": "a calculated one from the Alexandria database", "space_group": "P-3m1", "cell": {"a": 6.244, "c": 7.839}, "sites": [["Tl", "1a", 0, 0, 0], ["Tl", "2d", "1/3", "2/3", 0.3097], ["Mn", "2d", "1/3", "2/3", 0.844], ["Sn", "1b", 0, 0, 0.5], ["F", "3e", 0.5, 0, 0], ["F", "6i", 0.1728, 0.8272, 0.6881]]}}, "notes_on_the_results": {"notes": ["Through its 12 F, Tl1 shares faces with 6 Tl, 6 Mn and 2 Sn, and corners with 12 Tl. Through its 12 F, Tl2 shares faces with 6 Tl, 5 Mn and 3 Sn, and corners with 12 Tl. Through its 6 F, Mn shares faces with 8 Tl, and corners with 3 Mn (Mn–F–Mn 180°) and 3 Sn. Through its 6 F, Sn shares faces with 8 Tl, and corners with 6 Mn.", "Occupations of the d shells' natural orbitals, out of 1 for each spin, with U = 1.7 eV on Mn: Mn, majority 1.00 × 3, 0.99 × 2 and minority 0.07 × 2, 0.02 × 3.", "The band gap is indirect, from K to H. The least direct gap lies at H."]}, "run_times": {"relaxation_and_ground_state": ["The learned potential PET-OMat, first guess at the structure, which DFT may not use (15 atoms): 9 s on 4 vCPUs (AMD EPYC).", "Our DFT code, r²SCAN+U single point, 6 runs (spin-polarised): from 14 s (15 atoms, 36 k-points, light settings) to 29 s (30 atoms, 32 k-points, light settings) on 4 vCPUs (Intel Xeon), summing to 2.1 min.", "Our DFT code, r²SCAN+U single point, 4 runs (30 atoms, spin-polarised, light settings): from 8 s (18 k-points) to 21 s (32 k-points) on 16 vCPUs (Intel Xeon), summing to 52 s.", "Our DFT code, r²SCAN+U relaxation, 3 runs (15 atoms, spin-polarised): from 7 s (144 k-points, 2 steps) to 30 s (144 k-points, 4 steps) on 16 vCPUs, summing to 51 s.", "Our DFT code, r²SCAN+U single point with band energies, 2 runs (15 atoms, 144 k-points, spin-polarised): 31 s (bands at 8 k-points) and 39 s (bands at 40 k-points) on 16 vCPUs (Intel Xeon).", "Our DFT code, r²SCAN+U single point with band energies (15 atoms, 36 k-points, bands at 10 k-points, spin-polarised): 33 s on 4 vCPUs (Intel Xeon).", "Our DFT code, r²SCAN+U+SOC single point with band energies, 2 runs (15 atoms, 36 k-points): 11 s (bands at 10 k-points) and 32 s (with a search for the band edges over many further k-points) on 16 vCPUs (Intel Xeon).", "Together these used 69 vCPU-minutes."]}}